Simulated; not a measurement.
{"formula": "TaSi", "space_group": "Immm", "property": "relaxed structure and formation energy", "method": {"name": "r²SCAN", "program": "dft", "known_error": "On alloys and other crystals with few anions or none in our tests, it missed measured formation enthalpies by 0.05 eV per atom and volumes by 1.5% on average. Its competing phases and elements may have used one too. Put on one zero, their energies agreed within 0.13 meV per atom in nine of ten, but about one magnetic run in fifty ended in another state."}, "notes": ["A learned potential took the relaxation's first steps, and DFT finished it. No distortion of lower symmetry was looked for, except any that an order of spins or orbitals brings, so the crystal may be unstable against one.", "The values with spin–orbit coupling rest on a further run, with no atom moved. All the others leave it out.", "The hull is built from a list of measured and predicted phases of these elements, in the same method. Most of those were relaxed by a learned potential and then loosely by DFT, which in a few left the potential's cell as it was.", "In our tests the cohesive energies of 22 transition metals missed by 0.4 eV per atom on average, and a compound carries its elements' errors in proportion.", "The states at the Fermi level are averaged over about 0.1 eV.", "The formation energy is relative to bcc Ta and diamond Si.", "Our list of phases has no other structure of this formula, so none was compared."], "values": {"formation_energy_eV_per_atom": -0.488, "energy_above_hull_meV_per_atom": 91, "cohesive_energy_eV_per_atom": 6.8, "band_gap_eV": 0.0, "states_at_fermi_level_per_eV_per_atom": 0.14, "unenhanced_sommerfeld_coefficient_mJ_per_K2_per_mol_of_atoms": 0.33, "density_g_per_cm3": 10.6, "volume_Å3_per_atom": 16.37, "magnetic_order": "none", "formation_energy_with_spin_orbit_eV_per_atom": -0.496, "band_gap_with_spin_orbit_eV": 0.0, "states_at_fermi_level_with_spin_orbit_per_eV_per_atom": 0.13, "dimensions_of_bonding": 3, "is_polar": false, "nearest_neighbours_Å": {"Si–Si": 2.38, "Ta–Si": 2.62}, "neighbours": {"Ta": "6 Si (4 at 2.62 and 2 at 2.64 Å) and 7 Ta (1 at 3.06, 4 at 3.12 and 2 at 3.39 Å)", "Si": "2 Si at 2.38 and 2.59 Å and 6 Ta (4 at 2.62 and 2 at 2.64 Å)"}, "lowest_mixture_of_other_formulas": [{"formula": "Ta5Si3", "space_group": "I4/mcm", "share_of_atoms": 0.571, "formation_energy_eV_per_atom": -0.669, "structure_is_from": "the Materials Project"}, {"formula": "TaSi2", "space_group": "P6_422", "share_of_atoms": 0.429, "formation_energy_eV_per_atom": -0.46, "structure_is_from": "the Materials Project"}], "energy_above_that_mixture_meV_per_atom": 91}, "structure": {"cell": {"a": 3.387, "b": 4.967, "c": 7.782}, "sites": [["Ta", "4i", 0, 0, 0.3034], ["Si", "4g", 0, 0.2393, 0]], "relaxed_in": "r²SCAN", "before_relaxation": {"source": "a calculated one from the Alexandria database", "space_group": "Immm", "cell": {"a": 3.379, "b": 5.002, "c": 7.835}, "sites": [["Ta", "4i", 0, 0, 0.3028], ["Si", "4g", 0, 0.2385, 0]]}}, "notes_on_the_results": {"notes": ["No lower state came from starting with parallel spins.", "It has no gap, as the valence and conduction bands overlap, by at least 0.56 eV.", "With spin–orbit coupling it has no gap, as the valence and conduction bands overlap by at least 0.30 eV. Without it there is none, as they overlap by at least 0.56 eV. The two overlaps come from different k-points, so a change in them needn't all be the coupling's."]}, "run_times": {"relaxation_and_ground_state": ["The learned potential PET-MAD, first guess at the structure, which DFT may not use (4 atoms): 14 s on 4 vCPUs (Intel Xeon).", "r²SCAN single point, 4 runs (4 atoms): from 3 s (135 k-points, spin-polarised) to 9 s (576 k-points, spin-polarised, light settings) on 4 vCPUs, summing to 25 s.", "r²SCAN relaxation, 3 runs (4 atoms): from 6 s (300 k-points, 6 steps) to 86 s (3,200 k-points, 6 steps) on 4 vCPUs, summing to 1.7 min.", "r²SCAN single point with band energies, 4 runs (4 atoms, 675 k-points): from 3 s (bands at 37 k-points) to 24 s (bands at 1,740 k-points) on 4 vCPUs, summing to 47 s.", "r²SCAN single point with density of states (4 atoms, 2,880 k-points): 10 s on 4 vCPUs (AMD EPYC 9R45).", "r²SCAN+SOC single point with density of states (4 atoms, 2,880 k-points): 3 s on one H100 GPU.", "r²SCAN+SOC single point with band energies (4 atoms, 2,880 k-points, bands at 12 k-points): 36 s on 4 vCPUs (Intel Xeon 6975P-C).", "Together these used 15 vCPU-minutes and 3 s of an H100."]}}